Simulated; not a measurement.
{"formula": "NH4Fe3(SO4)2(OH)6", "space_group": "C2", "property": "refractive index and optical absorption", "method": {"name": "r²SCAN+U+rVV10 by independent particles, moved to HSE06's gap, without excitons, local fields, phonons or spin–orbit coupling", "program": "dft", "known_error": "We have no test on magnets, and in our tests on 54 other crystals with direct gaps over 1.2 eV, it missed the refractive index measured below the gap by 3% on average."}, "notes": ["In a magnet one shift for all transitions is crude, and those within an ion's own shell, which colour many such crystals, are missing. Local fields would lower the index and the absorption most for light polarised perpendicular to its layers. In our tests on four layered semiconductors, that index less the one within the layers was 0.2 to 0.6 too high, so a large birefringence may be half the real one, and a small one many times too small or of the wrong sign.", "The onsets share the error of HSE06's gap. In our tests on 44 magnetic insulators of 3d metals, HSE06 missed the measured gap, mostly an edge of absorption, by 0.7 eV on average, and was usually too wide.", "The remaining notes are on the crystal's structure and ground state.", "In our tests on oxides, the gap in r²SCAN with a U missed measured ones by 0.5 eV on average, and was about as often too wide as too narrow.", "r²SCAN+U+rVV10 can choose the wrong magnetic order, or give one to a crystal that really has none."], "caution": "The crystal's structure or ground state is in some doubt; see the notes after the results.", "values": {"refractive_index_at_long_wavelengths": 1.77, "electronic_permittivity": 3.12, "refractive_index_at_589_nm": 1.81, "refractive_index_at_589_nm_by_polarisation": {"at 17° from a": 1.77, "at 50° from c": 1.82, "along b": 1.84}, "birefringence_at_long_wavelengths": 0.054, "birefringence_at_589_nm": 0.069, "abbe_number": 22, "onset_of_direct_absorption_at_1_per_μm_eV": 3.7, "onset_above_band_gap_eV": 0.05, "onset_of_direct_absorption_at_10_per_μm_eV": 4.33, "direct_absorption_at_589_nm_per_μm": 0, "efficiency_of_an_ideal_solar_cell_0.5_μm_thick_by_direct_absorption_percent": 0.6}, "measured": ["Measured on NH4Fe3(SO4)2(OH)6 (ammoniojarosite, R-3m): refractive index 1.8 (at 589 nm).", "Measured on (NH4)Fe3(SO4)2(OH)6 (ammoniojarosite, R-3m): refractive index 1.8 (at 589 nm, in the basal plane)."], "structure": {"cell": {"a": 12.242, "b": 7.302, "c": 7.102, "beta": 123.07}, "sites": [["N", "2a", 0, 0, 0], ["H", "4c", 0.0133, 0.6999, 0.6909], ["H", "4c", 0.014, 0.2937, 0.6934], ["H", "4c", 0.0256, 0.9198, 0.9109], ["H", "4c", 0.0763, 0.0812, 0.1092], ["H", "4c", 0.1909, 0.4978, 0.7177], ["Fe", "2b", 0, 0.0007, 0.5], ["Fe", "4c", 0.2493, 0.2476, 0.997], ["S", "4c", 0.1925, 0.4972, 0.3121], ["O", "4c", 0.0708, 0.806, 0.7379], ["O", "4c", 0.0736, 0.1905, 0.7348], ["O", "4c", 0.1075, 0.4953, 0.3983], ["O", "4c", 0.1653, 0.6626, 0.1716], ["O", "4c", 0.1676, 0.3303, 0.1734], ["O", "4c", 0.1687, 0.9984, 0.4974], ["O", "4c", 0.233, 0.4983, 0.8806]], "relaxed_in": "r²SCAN+U+rVV10 (U = 2.5 eV on Fe)", "starting_structure": "a calculated one from the Materials Project"}, "ground_state": {"method": "r²SCAN+U+rVV10", "program": "dft", "energy_above_hull_meV_per_atom": 2, "magnetic_order": "antiferromagnetic"}, "notes_on_the_results": {"notes": ["Every transition is moved up by 1.08 eV, which makes the least direct gap 3.70 eV, as in HSE06. The band gap in HSE06 is 3.65 eV, and without phonons nothing is absorbed between the two.", "The transition across r²SCAN+U+rVV10's least direct gap is weak: its Kane energy 2|p|²/m is 0.01 eV, as a mean over polarisations. The first transition at that point whose mean Kane energy is 1 eV or more lies 2.06 eV higher.", "Some polarisation reaches 1 per μm at 3.70 eV, and at 4.16 eV all of them do, a spread of 0.47 eV. The first polarisation lies at 55° from c and the last at 28° from a, 84° apart.", "Up to 11 eV, the mean ε₂, smoothed by 0.1 eV, has peaks of 2.3 at 5.2 eV and 1.1 at 8.1 eV.", "The remaining notes are on the crystal's structure and ground state.", "The crystal's relaxation began in space group R3m with 30 atoms in the primitive cell, and didn't keep that symmetry.", "In rougher runs, whose k-points may differ, another magnetic order lies only 0.3 meV per Fe above the one that is given, and has a gap in r²SCAN+U+rVV10 that is about 0.3 eV narrower."]}, "run_times": {"this_property": ["HSE06 single point with band energies (60 atoms, 18 k-points, bands at 7 k-points, spin-polarised): 4.3 min on 32 vCPUs (Intel Xeon).", "r²SCAN+U+rVV10 single point with independent-particle optics (60 atoms, 90 k-points, 325 bands, k·p interpolation between the k-points, spin-polarised): 18 min on 16 vCPUs (Intel Xeon).", "r²SCAN+U+rVV10 single point with independent-particle optics (60 atoms, 90 k-points, 1 k-point for the optics, 112 empty bands, spin-polarised): 11 min on 16 vCPUs (Intel Xeon).", "Together these used 10 vCPU-hours."]}}